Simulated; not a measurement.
{"formula": "La3Pt8Sb", "space_group": "R3m", "property": "relaxed structure and formation energy", "method": {"name": "r²SCAN", "program": "our DFT code", "known_error": "On alloys and other crystals with few anions or none in our tests, it missed measured formation enthalpies by 0.05 eV per atom and volumes by 1.5% on average. Its competing phases and elements may have used any of our builds. Put on one zero, their energies agreed within 0.13 meV per atom in nine of ten, but about one magnetic run in fifty ended in another state."}, "notes": ["A learned potential took the relaxation's first steps, and DFT finished it. No distortion of lower symmetry was looked for, except any that an order of spins or orbitals brings, so the crystal may be unstable against one.", "The values with spin–orbit coupling rest on a further run, with no atom moved. All the others leave it out. In our tests on six compounds, our DFT code and VASP differed by 0.01 eV per atom on average in the coupling's effect on the formation energy.", "The hull is built from a list of measured and predicted phases of these elements, in the same method. Most of those were relaxed by a learned potential and then loosely by DFT, which in a few left the potential's cell as it was.", "In our tests the cohesive energies of 22 transition metals missed by 0.4 eV per atom on average, and a compound carries its elements' errors in proportion.", "The states at the Fermi level are averaged over about 0.1 eV.", "A label such as La1 counts that element's sites, in the structure's order.", "The formation energy is relative to double hcp La, fcc Pt and rhombohedral Sb.", "Our list of phases has no other structure of this formula, so none was compared."], "values": {"formation_energy_eV_per_atom": -0.993, "energy_above_hull_meV_per_atom": 63, "cohesive_energy_eV_per_atom": 5.98, "band_gap_eV": 0.0, "states_at_fermi_level_per_eV_per_atom": 0.54, "unenhanced_sommerfeld_coefficient_mJ_per_K2_per_mol_of_atoms": 1.26, "density_g_per_cm3": 14.4, "volume_Å3_per_atom": 20.17, "magnetic_order": "none", "formation_energy_with_spin_orbit_eV_per_atom": -0.959, "band_gap_with_spin_orbit_eV": 0.0, "states_at_fermi_level_with_spin_orbit_per_eV_per_atom": 0.53, "dimensions_of_bonding": 3, "is_polar": true, "nearest_neighbours_Å": {"Pt–Pt": 2.7, "Pt–Sb": 2.7, "La–Pt": 3.03}, "neighbours": {"La1": "12 Pt (3 at 3.06, 3 at 3.24 and 6 at 3.47 Å), 3 Sb at 3.22 Å and 1 La at 3.59 Å", "La2": "12 Pt (6 at 3.18, 3 at 3.23 and 3 at 3.28 Å) and 4 La (1 at 3.59 and 3 at 3.61 Å)", "La3": "12 Pt (6 at 3.03, 3 at 3.37 and 3 at 3.52 Å), 3 La at 3.61 Å and 1 Sb at 3.70 Å", "Pt1": "6 Pt (3 at 2.75 and 3 at 2.87 Å), 3 Sb at 3.23 Å and 3 La at 3.24 Å", "Pt2": "6 Pt (3 at 2.71 and 3 at 2.73 Å) and 6 La (3 at 3.28 and 3 at 3.37 Å) [icosahedron]", "Pt3": "1 Sb at 2.70 Å, 6 Pt at 2.70 to 2.88 Å and 5 La (2 at 3.18, 2 at 3.47 and 1 at 3.52 Å)", "Pt4": "6 Pt at 2.71 to 2.83 Å and 4 La (2 at 3.03, 1 at 3.06 and 1 at 3.23 Å)", "Sb": "6 Pt (3 at 2.70 and 3 at 3.23 Å) and 4 La (3 at 3.22 and 1 at 3.70 Å)"}, "lowest_mixture_of_other_formulas": [{"formula": "La2Pt7", "space_group": "R-3m", "share_of_atoms": 0.75, "formation_energy_eV_per_atom": -0.962, "structure_is_by_analogy": true}, {"formula": "LaPtSb", "space_group": "P6_3mc", "share_of_atoms": 0.25, "formation_energy_eV_per_atom": -1.339, "structure_is_by_analogy": true}], "energy_above_that_mixture_meV_per_atom": 63}, "structure": {"cell": {"a": 5.577, "c": 26.964}, "sites": [["La", "3a", 0, 0, 0], ["La", "3a", 0, 0, 0.133], ["La", "3a", 0, 0, 0.5272], ["Pt", "3a", 0, 0, 0.3208], ["Pt", "3a", 0, 0, 0.8238], ["Pt", "9b", 0.1613, 0.8387, 0.41], ["Pt", "9b", 0.1694, 0.8306, 0.904], ["Sb", "3a", 0, 0, 0.6645]], "relaxed_in": "r²SCAN", "before_relaxation": {"source": "a calculated one from the Alexandria database", "space_group": "R3m", "cell": {"a": 5.59, "c": 27.063}, "sites": [["La", "3a", 0, 0, 0], ["La", "3a", 0, 0, 0.132], ["La", "3a", 0, 0, 0.5238], ["Pt", "3a", 0, 0, 0.3199], ["Pt", "3a", 0, 0, 0.8219], ["Pt", "9b", 0.1624, 0.8376, 0.4077], ["Pt", "9b", 0.1691, 0.8309, 0.9028], ["Sb", "3a", 0, 0, 0.6591]]}}, "notes_on_the_results": {"notes": ["The relaxed crystal is itself among the listed phases, one from Alexandria.", "No lower state came from starting with parallel spins."]}, "run_times": {"relaxation_and_ground_state": ["The learned potential PET-MAD, first guess at the structure, which DFT may not use (12 atoms): 11 s on 4 vCPUs (AMD EPYC).", "Our DFT code, r²SCAN single point, 5 runs (12 atoms): from 18 s (196 k-points, light settings) to 50 s (196 k-points, spin-polarised, light settings) on 4 vCPUs, summing to 2.8 min.", "Our DFT code, r²SCAN relaxation (12 atoms, 196 k-points, 5 steps): 37 s on 16 vCPUs (Intel Xeon).", "Our DFT code, r²SCAN single point with band energies (12 atoms, 196 k-points, bands at 98 k-points): 12 s on 16 vCPUs (AMD EPYC).", "Our DFT code, r²SCAN single point with density of states (12 atoms, 108 k-points, 864-point k-mesh for the density of states): 37 s on 16 vCPUs (Intel Xeon).", "Our DFT code, r²SCAN+SOC single point with density of states (12 atoms, 108 k-points, 864-point k-mesh for the density of states): 47 s on 16 vCPUs (AMD EPYC).", "Together these used 47 vCPU-minutes."]}}